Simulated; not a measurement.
{"formula": "C6H20Br2N2O2", "space_group": "P-1", "property": "Bader charges", "method": {"name": "r²SCAN+rVV10, with Bader's analysis of the density", "program": "our DFT code", "known_error": "In our tests on over 100 crystals, our DFT code's and VASP's mean charges of an element differed by 0.01 e in the median, and by about 0.3 e at most, in perchlorates, where our DFT code's match a calculation with all the electrons."}, "notes": ["Sites are numbered by element in the order of the structure's list, and are given only where an element's atoms differ by 0.05 e or more.", "A Bader charge is not an oxidation state: in a salt it's usually smaller, and in an alloy it also counts how the atoms share the space.", "Our own script averages the atoms' charges, and gives any maximum of the density on a bond between two like atoms of a non-metal or metalloid to those atoms.", "The remaining notes are on the crystal's structure and ground state.", "In a crystal of molecules, the gap in r²SCAN+rVV10 was typically 35 to 45% narrower than by G₀W₀ in our tests."], "values": {"mean_charges_e": {"C": 0.24, "H": 0.24, "O": -1.24, "N": -1.11, "Br": -0.74}, "charges_of_unlike_sites_e": {"C1": 0.26, "C2": 0.2, "C3": 0.26, "H1": 0.09, "H2": 0.09, "H3": 0.53, "H4": 0.09, "H5": 0.11, "H6": 0.59, "H7": 0.1, "H8": 0.08, "H9": 0.1, "H10": 0.6}, "mean_basin_volumes_Å3": {"C": 8.4, "H": 4.6, "O": 18.6, "N": 8.8, "Br": 39.9}}, "structure": {"cell": {"a": 6.272, "b": 6.739, "c": 7.058, "alpha": 71.04, "beta": 87.65, "gamma": 86.34}, "sites": [["C", "2i", 0.116, 0.4745, 0.3285], ["C", "2i", 0.1334, 0.2678, 0.8967], ["C", "2i", 0.2105, 0.3996, 0.5348], ["H", "2i", 0.0307, 0.3511, 0.2996], ["H", "2i", 0.0029, 0.2265, 1.0069], ["H", "2i", 0.0449, 0.7812, 0.3239], ["H", "2i", 0.2224, 0.3937, 0.9152], ["H", "2i", 0.2426, 0.5238, 0.2149], ["H", "2i", 0.2263, 0.9203, 0.5033], ["H", "2i", 0.2401, 0.1311, 0.9063], ["H", "2i", 0.2994, 0.5208, 0.564], ["H", "2i", 0.3161, 0.2602, 0.5508], ["H", "2i", 0.3104, 1.0245, 0.2885], ["O", "2i", 0.1815, 0.9648, 0.3632], ["N", "2i", 0.0396, 0.3423, 0.6938], ["Br", "2i", 0.3867, 0.7922, 0.8042]], "relaxed_in": "r²SCAN+rVV10", "starting_structure": "a measured one from the Crystallography Open Database"}, "ground_state": {"method": "r²SCAN+rVV10", "program": "our DFT code", "energy_above_hull_meV_per_atom": 100, "magnetic_order": "none"}, "notes_on_the_results": {"notes": ["The remaining notes are on the crystal's structure and ground state.", "Its volume ends 7% smaller than in the measured structure from which it began. The calculation leaves out thermal and zero-point expansion."]}, "run_times": {"this_property": ["Our DFT code, r²SCAN+rVV10 single point with Bader charges (32 atoms, 144 k-points): 24 s on 16 vCPUs (AMD EPYC)."]}}